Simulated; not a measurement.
{"conductor": "NiSi (MnP type)", "space_group": "Pnma", "boundary": "(110) twin boundary", "disorientation_deg": 67, "guest": "Mg in place of Ni", "series": ["The resistance that guests add to the (110) twin boundary of NiSi (MnP type)", "The resistance that Mg adds to conductors' grain boundaries"], "method": "Landauer transmission at zero bias between two semi-infinite perfect crystals, from plane-wave PAW DFT in our DFT code, in r²SCAN, PBEsol and LAK (the meta-GGA of Lebeda, Aschebrock and Kümmel), all on one structure. The junction's potential comes from a slab of 138 atoms, with about 15 Å or more of each crystal, k-points that span 38 Å or more, a Gaussian smearing of 0.1 eV and no search for lower electronic states. Each crystal's potential comes from a bulk run of its own. The plane waves fade out smoothly around 480 eV in r²SCAN, 360 eV in PBEsol and 570 eV in LAK. The conductance per area, G, is averaged over the electrons' energies at 300 K, with the atoms at rest, and is summed over 991 inequivalent k-points in r²SCAN, which the program refined. With G₁ and G₂ the perfect crystals' ballistic conductances, the specific resistance is 1/G − (1/G₁ + 1/G₂)/2, a formula that takes the arriving electrons' directions to be randomised. 1 fΩ m² is 10⁻¹⁵ Ω m². Those sizes and methods are of the cell with 2.94 guests per nm². The clean boundary has the same cutoffs, in its own repeat.", "structure_found_by": "The clean boundary is flat, ordered and at 0 K. 999 trials on interatomic potentials, ranked by the learned potential PET-MAD, proposed its forms, at the crystal's own composition. r²SCAN relaxed the best in a periodic bicrystal, whose boundaries are about 13 Å apart, and this is the lowest that ended soundly, or the simplest that ties with it. It was then set between two perfect crystals at r²SCAN's lattice, which were held at the offset of that bicrystal's grains, and r²SCAN relaxed the 18 Å between them again, in a slab with about 7 Å or more of each. At 1.47 guests per nm², a learned potential proposed the guest's sites, r²SCAN relaxed 5 of them, and the lowest sound one was taken. Each denser cell starts from that site in a smaller repeat, with no new search, so it needn't be the lowest form at its coverage, and whether it would form wasn't calculated. Every cell was relaxed as a bicrystal with guests at one of its two boundaries, whose grains could part and slide, and then between perfect crystals as the clean one was. The guests are an ordered array, and not a random one. The dilute guest had no moment over 0.1 μB, so no cell has spin.", "tests": "On 15 ordered grain boundaries in 11 conductors, 25 Å of each crystal in the slab changed the resistance by at most 0.5%. Relaxing a region about 10 Å thicker around each of those boundaries changed its resistance by at most 2%. As a second code, SIESTA with TBtrans repeated 200 of our smaller ordered boundaries in PBEsol, on the same structures and by the same formula. Of those, 95 had a guest, and 183 were drawn at random. It gave no result on 2 more. Our DFT code's whole resistance differed from SIESTA's by a median 1.3%, and by at most 20%. In seven null tests, in which the guest was the host's own atom in a shaken supercell, the resistance came within 1.5% of the clean boundary's, and our margin for a real change is twice that. Without the refined run, what the guests add in the main method moved by a median 0.2% of the clean boundary's resistance, and by at most 3%, in 51 cells of 19 cases. A null test at copper's coherent twin was then 3.6% off, so without that run the margin is 7% at a boundary that reflects under a tenth.", "lab_check": "We found no usable measurement of what a known amount of an impurity adds to a boundary's resistance. On elemental metals' clean boundaries this method missed its lab check, as in earlier studies, since real polycrystals resisted up to several times as much.", "the_dilute_site": {"about": "In r²SCAN, PBEsol and RPBE, on r²SCAN's structures, scaled to each method's lattice, at a fixed length and at 0 K. A negative energy favours the boundary over the guest's lowest such site in the bulk. In 20 tests, twice the area moved such an energy by about 0.04 eV on average (3 to 6% of the mean size), and by 0.2 eV at most. The lab check above isn't of these energies.", "sort": "in place of Ni", "distance_from_the_boundary's_plane_A": 1.29, "segregation_energy_eV": {"r²SCAN": -0.86, "PBEsol": -0.8, "RPBE": -0.77}}, "by_coverage": [{"guests_per_nm2": 1.47, "guests'_spacing_along_their_rows_and_between_those_A": [8.3, 8.2], "doubts": ["Some of these results are doubtful; see the notes after them."], "results": {"r²SCAN": {"specific_resistance_fOhm_m2": 1.2, "conductance_per_fOhm_m2": 0.3504, "perfect_crystal's_ballistic_conductance_per_fOhm_m2": 0.605, "percent_of_channels_reflected": 42.1, "program's_estimate_of_the_k_sum's_error_in_the_conductance_percent": 0.7}, "PBEsol": {"specific_resistance_fOhm_m2": 1.16, "conductance_per_fOhm_m2": 0.3595, "perfect_crystal's_ballistic_conductance_per_fOhm_m2": 0.617, "percent_of_channels_reflected": 41.8, "program's_estimate_of_the_k_sum's_error_in_the_conductance_percent": 0.7}, "LAK": {"specific_resistance_fOhm_m2": 1.23, "conductance_per_fOhm_m2": 0.3452, "perfect_crystal's_ballistic_conductance_per_fOhm_m2": 0.599, "percent_of_channels_reflected": 42.4, "program's_estimate_of_the_k_sum's_error_in_the_conductance_percent": 0.8}}, "clean_boundary's_specific_resistance_fOhm_m2": {"r²SCAN": 1.17, "PBEsol": 1.15, "LAK": 1.19}, "added_resistance_fOhm_m2": {"r²SCAN": 0.03, "PBEsol": 0.01, "LAK": 0.04}, "added_as_percent_of_the_clean": {"r²SCAN": 3, "PBEsol": 1, "LAK": 3}, "agreement": "The change is within our margin of 3% in some of the methods.", "in_r²SCAN": {"guest's_neighbours_within_1.25_times_its_shortest_bonds_A": {"Si": [2.49, 2.5, 2.52, 2.61, 2.65, 2.89, 3.12], "Ni": [2.62, 2.62, 2.68, 2.68, 2.77]}, "widening_over_the_clean_boundary_A": 0.1, "grains'_slide_from_the_start_A": 0.16, "largest_change_in_a_distance_under_3.5_A_from_the_start_A": 0.06, "guest's_Bader_charge_e": 1.6}, "notes_on_the_results": {"doubts": ["In r²SCAN and PBEsol and LAK this cell or the clean one lacks the second, refined self-consistent run, so their difference is less sure."]}}, {"guests_per_nm2": 2.94, "guests'_spacing_along_their_rows_and_between_those_A": [5.6, 6.1], "doubts": ["Some of these results are doubtful; see the notes after them."], "results": {"r²SCAN": {"specific_resistance_fOhm_m2": 1.24, "conductance_per_fOhm_m2": 0.345, "perfect_crystal's_ballistic_conductance_per_fOhm_m2": 0.605, "percent_of_channels_reflected": 42.9, "program's_estimate_of_the_k_sum's_error_in_the_conductance_percent": 0.7}, "PBEsol": {"specific_resistance_fOhm_m2": 1.19, "conductance_per_fOhm_m2": 0.3552, "perfect_crystal's_ballistic_conductance_per_fOhm_m2": 0.616, "percent_of_channels_reflected": 42.4, "program's_estimate_of_the_k_sum's_error_in_the_conductance_percent": 0.7}, "LAK": {"specific_resistance_fOhm_m2": 1.26, "conductance_per_fOhm_m2": 0.3414, "perfect_crystal's_ballistic_conductance_per_fOhm_m2": 0.599, "percent_of_channels_reflected": 43.0, "program's_estimate_of_the_k_sum's_error_in_the_conductance_percent": 0.7}}, "clean_boundary's_specific_resistance_fOhm_m2": {"r²SCAN": 1.17, "PBEsol": 1.15, "LAK": 1.19}, "added_resistance_fOhm_m2": {"r²SCAN": 0.07, "PBEsol": 0.05, "LAK": 0.07}, "added_as_percent_of_the_clean": {"r²SCAN": 6, "PBEsol": 4, "LAK": 6}, "agreement": "All 3 methods with a value have it raise the resistance, by 4% to 6%.", "in_r²SCAN": {"guest's_neighbours_within_1.25_times_its_shortest_bonds_A": {"Si": [2.5, 2.53, 2.56, 2.64, 2.68, 2.9, 3.11], "Ni": [2.54, 2.66, 2.69, 2.74, 2.82]}, "widening_over_the_clean_boundary_A": 0.22, "grains'_slide_from_the_start_A": 0.44, "largest_change_in_a_distance_under_3.5_A_from_the_start_A": 0.44, "guest's_Bader_charge_e": 1.61}, "notes_on_the_results": {"doubts": ["From its start at the searched site the grains slid by 0.4 Å, and neighbours' distances changed by up to 0.4 Å. So the boundary has changed its form, and the added resistance includes that.", "In r²SCAN and PBEsol and LAK this cell or the clean one lacks the second, refined self-consistent run, so their difference is less sure."]}}], "the_boundary": {"about": "In r²SCAN, for the clean boundary in the periodic bicrystal. A bond joins unlike atoms within 2.94 Å. An atom is disturbed if its neighbours lie, as a root mean square, over a tenth of the shortest bond from their places in either grain.", "lattice_constants_A": [5.111, 3.345, 5.569], "energy_J_m2": 0.647, "excess_volume_A3_per_A2": -0.05, "repeat's_area_A2": 34.0, "the_boundary's_plane_is": "a glide plane", "disturbed_atoms_per_nm2": 35.3, "net_bonds_missing_per_nm2": 0.0, "shortest_distances_A": {"bicrystal": {"Ni–Ni": 2.6, "Ni–Si": 2.25, "Si–Si": 2.5}, "bulk": {"Ni–Ni": 2.64, "Ni–Si": 2.26, "Si–Si": 2.65}}}, "structure_at_2.94_guests_per_nm2": {"guest's_place_among_the_atoms_between_counted_from_0": 22, "repeat_in_the_plane_A": [[5.5689, 0.0, 0.0], [0.0, 6.1081, 0.0]], "lower_crystal": {"fills_the_heights_below_A": 3.446, "vectors_A": [[5.5689, 0.0, 0.0], [0.0, 6.1081, 0.0], [0.0, -1.8314, 2.7987]], "atoms_A": [["Ni", 2.445, 0.822, 2.768], ["Ni", -0.339, 1.978, 5.523], ["Ni", 0.341, 4.117, 6.923], ["Ni", 3.126, 2.96, 4.167], ["Si", -0.927, 1.553, 3.247], ["Si", 1.857, 1.247, 5.045], ["Si", 3.713, 3.385, 6.444], ["Si", 0.929, 3.692, 4.646]]}, "atoms_between_A": [["Si", 3.716, 5.225, 3.648], ["Ni", 0.344, 5.951, 4.132], ["Ni", 3.131, 2.967, 4.164], ["Si", 0.942, 3.701, 4.633], ["Si", 1.859, 1.257, 5.052], ["Ni", 5.231, 1.993, 5.506], ["Ni", 2.446, 5.117, 5.57], ["Si", 4.645, 5.857, 6.059], ["Si", 3.719, 3.396, 6.424], ["Ni", 0.352, 4.138, 6.891], ["Ni", 3.123, 1.138, 6.982], ["Si", 0.901, 1.861, 7.447], ["Si", 1.836, 5.552, 7.863], ["Ni", 2.43, 3.279, 8.324], ["Ni", 5.237, 0.15, 8.372], ["Si", 4.608, 4.02, 8.76], ["Si", 3.7, 1.594, 9.267], ["Ni", 3.155, 5.476, 9.742], ["Ni", 0.317, 2.346, 9.739], ["Si", 0.971, 0.063, 10.303], ["Si", 2.015, 3.696, 10.567], ["Ni", 2.401, 1.477, 11.221], ["Mg", 5.14, 4.313, 11.371], ["Si", 4.58, 1.89, 11.662], ["Si", 3.387, 5.842, 12.354], ["Ni", 2.943, 3.456, 12.656], ["Ni", 0.107, 0.267, 12.751], ["Si", 0.823, 2.471, 13.235], ["Si", 1.543, 4.876, 13.715], ["Ni", 2.248, 0.944, 14.048], ["Ni", 4.99, 4.173, 14.099], ["Si", 4.407, 0.312, 14.667], ["Si", 3.478, 2.709, 14.93], ["Ni", 0.159, 1.982, 15.477], ["Ni", 2.912, 4.96, 15.606], ["Si", 0.716, 4.219, 16.018], ["Si", 1.649, 0.575, 16.388], ["Ni", 5.021, 5.939, 16.9], ["Ni", 2.25, 2.808, 16.932], ["Si", 4.43, 2.092, 17.379], ["Si", 3.513, 4.515, 17.834], ["Ni", 0.14, 3.796, 18.277], ["Ni", 2.922, 0.672, 18.311], ["Si", 0.727, 6.052, 18.813], ["Si", 1.657, 2.387, 19.201], ["Ni", 5.025, 1.657, 19.668], ["Ni", 2.239, 4.651, 19.737], ["Si", 4.442, 3.909, 20.209], ["Si", 3.515, 0.252, 20.6], ["Ni", 0.139, 5.626, 21.088], ["Ni", 2.923, 2.498, 21.122], ["Si", 0.725, 1.774, 21.595]], "upper_crystal": {"fills_the_heights_above_A": 21.801, "vectors_A": [[-5.5689, 0.0, 0.0], [0.0, -6.1081, 0.0], [0.0, 1.8314, 2.7987]], "atoms_A": [["Ni", -2.65, 0.666, 18.324], ["Ni", 0.134, -0.491, 21.08], ["Ni", -0.546, -2.629, 22.479], ["Ni", -3.331, -1.472, 19.724], ["Si", 0.722, -0.065, 18.803], ["Si", -2.062, 0.241, 20.601], ["Si", -3.918, -1.897, 22.001], ["Si", -1.134, -2.204, 20.203]]}}, "run_times": ["r²SCAN relaxation between two leads, in our DFT code (92 atoms): 12 s on one H200.", "r²SCAN relaxation of a bicrystal and its third vector, in our DFT code (144 atoms): 403 s on 32 vCPUs (AMD EPYC 9755).", "r²SCAN relaxation of a bicrystal and its third vector, in our DFT code (144 atoms): 18 s on one H200.", "r²SCAN relaxation between two leads, in our DFT code, 2 runs (92 to 184 atoms): 152 to 156 s each on 32 vCPUs (AMD EPYC, AMD EPYC 9755).", "r²SCAN transmission in our DFT code, 2 runs (138 to 276 atoms): 128 to 306 s each on one H100.", "PBEsol transmission in our DFT code, 2 runs (138 to 276 atoms): 136 to 270 s each on one H100.", "LAK transmission in our DFT code, 2 runs (138 to 276 atoms): 4,557 to 9,643 s each on 32 vCPUs (Intel Xeon).", "r²SCAN transmission in our DFT code (138 atoms): 1,313 s on 32 vCPUs (AMD EPYC).", "PBEsol transmission in our DFT code (138 atoms): 1,944 s on 32 vCPUs (Intel Xeon).", "r²SCAN relaxation of a bicrystal and its third vector, in our DFT code, 2 runs (72 atoms): 42 to 169 s each on 16 vCPUs (AMD EPYC, Intel Xeon).", "LAK transmission in our DFT code (138 atoms): 193 s on one H100."]}